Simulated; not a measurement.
{"formula": "NiGeF6", "space_group": "P-31c", "property": "magnetic ground state among collinear orders", "method": {"name": "r²SCAN+U (U = 2.4 eV on Ni)", "program": "dft", "known_error": "On oxides and halides with a U in our tests, it told rightly whether a magnet has a net moment or is an antiferromagnet in 158 of 184, missed measured ordered moments by 0.3 μB on average, and gave an order to 10 of 11 that really have none. Its competing phases and elements may have used one too. Put on one zero, their energies agreed within 0.13 meV per atom in nine of ten, but about one magnetic run in fifty ended in another state."}, "notes": ["The moments are spins alone, and a site's is that within a sphere whose radius is about 0.4 of its atom's shortest bond.", "In our tests on five chlorides and bromides, the gap in r²SCAN with a U was up to 1.5 eV too narrow. We have tested no fluoride, whose gap may be several eV too narrow."], "caution": "Some of these results are doubtful; see the notes after them.", "values": {"magnetic_order": "antiferromagnetic", "kind_of_order_is_decided_in_this_method": true, "net_moment_μB_per_formula_unit": 0.0, "site_moments_μB": {"Ni": [1.77, -1.77]}, "list_of_orders": [{"order": "the ground state's order (spins opposed in none of the Ni–Ni pairs at 4.79 Å and all at 5.26 Å)", "energy_meV_per_magnetic_atom": -1.0}, {"order": "spins opposed in 2/3 of the Ni–Ni pairs at 4.79 Å and 2/3 at 5.26 Å", "energy_meV_per_magnetic_atom": -0.8}, {"order": "spins opposed in 2/3 of the Ni–Ni pairs at 4.79 Å and half at 5.26 Å", "energy_meV_per_magnetic_atom": -0.6}, {"order": "spins opposed in none of the Ni–Ni pairs at 4.79 Å and half at 5.26 Å", "energy_meV_per_magnetic_atom": -0.5}, {"order": "parallel spins", "energy_meV_per_magnetic_atom": 0}]}, "structure": {"cell": {"a": 4.785, "c": 8.95}, "sites": [["Ni", "2c", "1/3", "2/3", 0.25], ["Ge", "2b", 0, 0, 0], ["F", "12i", 0.011, 0.313, 0.1166]], "relaxed_in": "r²SCAN+U (U = 2.4 eV on Ni)", "starting_structure": "a calculated one from the Alexandria database"}, "ground_state": {"method": "r²SCAN+U", "program": "dft", "energy_above_hull_meV_per_atom": 15}, "notes_on_the_results": {"notes": ["By their coarse meshes of k-points, the list's energies can be several meV off.", "The crystal lies 15 meV per atom above another structure of this formula, one built by analogy with a form of NiSnF₆, in space group R-3.", "Spins are parallel out to 4.79 Å, and opposed in all of the Ni–Ni pairs at 5.26 Å and in all at 7.11 Å. The spins form alternating (001) layers, 4.5 Å apart.", "This is the lowest state found from seven collinear starts. The list's distances and energies, per Ni, are from rougher runs with fewer k-points, on the structure relaxed from parallel spins. With the full k-points, and relaxed only where that promised a gain, this state lies 1.0 meV per Ni below parallel spins. Relaxing this order promised next to no gain, so its structure is the one to which the parallel start relaxed. The list leaves out further states, from −0.4 up."]}}